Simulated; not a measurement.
{"title": "First ligand exchange, on α-cristobalite SiO₂(101) with 4.9 single silanols per nm²: VO(OiPr)₃ binds at O–H and loses OiPr as iPrOH", "sort": "first ligand exchange", "process": "Steps of this sort occur in a precursor's half-cycle of atomic layer deposition. These molecules and this surface are one of many combinations that were calculated for comparison, and need not be a working process.", "equation": "O–H* + VO(OiPr)₃ → O–VO(OiPr)₂* + iPrOH", "notation": "A star marks what is bound to the surface. OiPr is isopropoxo.", "surface": "α-cristobalite SiO₂(101) with 4.9 single silanols per nm²", "molecules": ["VO(OiPr)₃, triisopropoxooxovanadium", "iPrOH, isopropanol"], "series": [{"series": "on several surfaces: VO(OiPr)₃ binds at X–H and loses OiPr as iPrOH", "what_changes": "the surface", "here": "α-cristobalite SiO₂(101) with 4.9 single silanols per nm²"}, {"series": "on α-cristobalite SiO₂(101) with 4.9 single silanols per nm²: VOL₃ binds at O–H and loses L as HL", "what_changes": "the ligand L", "here": "OiPr"}], "method": {"slab": "The slab was cut from the bulk crystal, with two sheets of tetrahedra. Its lowest layers are held at the bulk's places, and their cut bonds are capped with H. Its top was annealed with the learned potential PET-MAD-S 1.6, and r²SCAN+rVV10 then chose among several forms. The cell has r²SCAN+rVV10's own lattice constants. For this record DFT relaxed all but the 40 held atoms of the slab's 112 (Si₃₂H₁₆O₆₄), in a periodic cell of 12.86 by 12.86 Å at 99° (1.63 nm²) that is 25 Å high.", "dft": "Plane-wave PAW DFT in our DFT code, with a cutoff of 540 eV (around which the plane waves fade out), the Γ point alone, Gaussian smearing of 0.01 eV and a dipole correction. Each gas is one molecule in a box, at the same cutoff. Structures were converged on r²SCAN+rVV10's own forces, to 0.03 eV/Å unless a doubt says otherwise, by our optimiser, in which a learned potential only chooses the next point. Each energy is then a single point with a search for lower electronic states, magnetic ones included. The values in HSE06-D3(BJ), rev-vdW-DF2, RPBE and ωB97M-V are such single points on r²SCAN+rVV10's structures, and not those methods' own minima or saddles. RPBE has no dispersion term, so can put a state that dispersion binds, as it does a large adsorbed molecule, far too high.", "search": "Paths were searched with the potential PET-MAD (PET-MAD-S 1.6, learned from r²SCAN without spin), with D3(BJ) added. From 16 choices of reacting atoms it relaxed 257 poses with the bonds half made, tried to climb from 35 of them to saddles, and drove the bonds from 20 other starts, and found 55 paths, repeats included. The choices were of these sorts: at an OH bonded to one Si, with that group's own hydrogen; at an OH bonded to one Si, with the proton of a neighbour, an OH bonded to one Si; at an OH bonded to one Si, with that group's own hydrogen, from a start that also touches an OH bonded to one Si. A second learned potential made 184 further searches for saddles and relaxed 200 poses of the adsorbed gas. The path that is given began as the second potential's proposal. 10 of the lowest paths were then tried in DFT. The record gives one that runs downhill from the gas if there is one, and otherwise the lowest, preferring those without side reactions. Each saddle has a negative curvature in DFT, and was followed down on both sides. A lower path, or another reaction altogether, may exist. Any barrier between the gas and the path's start wasn't searched for in DFT.", "zero_point_terms": "They are harmonic, from the vibrations of 10 atoms at and around the reacting bonds, with all the others held. Each is for r²SCAN+rVV10's own states, and needn't suit a method whose value is between others. None is given for a value whose free molecule isn't wholly among those atoms.", "warnings": "The optimiser's points go through the program's interface for dynamics, which can warn of a trajectory's energy whenever the search jumps to an unrelated structure. A real change of electronic state at a given structure shows against its single point, and is then listed as a doubt."}, "known_errors": ["This sort of step missed our check against measurements. Against 4 measured apparent activation energies, of silanes with silica's OH and of water with Al–CH₃, with zero-point terms added, r²SCAN+rVV10 was off by 0.27 eV on average (31% of their mean size), and too low in 2. On the same structures the error was 0.26 eV (30%) in HSE06-D3(BJ), 0.28 eV (33%) in rev-vdW-DF2, 0.48 eV (56%) in RPBE. Of 5 differences over 0.3 eV between those cases, r²SCAN+rVV10 had the right sign in 3, and was off by 0.45 eV (55%) on average. One reference was measured in supercritical CO₂, and one is our slope through two measured rates. No barrier of a metal precursor, or on a nitride, was checked. As a rough test of energies, one molecule's ligand exchanges in r²SCAN+rVV10 released this share of a whole cycle's measured heat, which includes the film's condensation: 72% for Al₂O₃.", "In 97 random steps of this kind, searched with one potential, a second search with twice the tries found a path more than 0.1 eV lower, or one with no barrier, in 16, where barriers averaged 0.9 eV. Three slower ones hadn't ended, and neither search can find a mechanism that wasn't among its routes.", "On our structures, mostly of non-metals, VASP's single points repeated 133 of r²SCAN+rVV10's barriers to 0.008 eV on average (1% of their mean size), and 159 reaction energies to 0.012 eV (1%). A finer k-mesh moved such values by under 0.01 eV on average (under 1%), and by 0.17 eV at most.", "Energies are electronic ones, extrapolated to no smearing, with no zero-point, thermal or entropy terms and no spin–orbit coupling. They hold for this slab and coverage, and the slab's size wasn't varied for this case."], "reacting_bonds": {"site_and_mechanism": "at an OH bonded to one Si, with that group's own hydrogen", "bonds_to_form": ["H109–O129", "V113–O105"], "bonds_to_break": ["O105–H109"], "bonds_free_to_break_or_stay": ["V113–O129"]}, "outcome": "One saddle was found on the path.", "values": [{"quantity": "barrier", "definition": "The energy of the saddle less that of the adsorbed complex. The path itself starts 0.27 eV above the latter, and no barrier between those two was calculated.", "eV": {"r²SCAN+rVV10": 0.75, "HSE06-D3(BJ)": 0.81, "rev-vdW-DF2": 0.73, "RPBE": 0.55, "ωB97M-V": 0.84}, "agreement": "The slab's 4 methods with dispersion span 0.11 eV, or 15% of r²SCAN+rVV10's value.", "zero_point_term_to_add_eV": {"r²SCAN+rVV10": -0.07}}, {"quantity": "saddle's energy from the gas", "definition": "The energy of the saddle less that of the reactants apart. It's negative where the saddle lies below the gas's level.", "eV": {"r²SCAN+rVV10": -0.63, "HSE06-D3(BJ)": -0.63, "rev-vdW-DF2": -0.52, "RPBE": 0.88, "ωB97M-V": -0.59}, "agreement": "The slab's 4 methods with dispersion agree on the sign, and span 0.11 eV, or 17% of r²SCAN+rVV10's value. RPBE, without dispersion, has the opposite sign to r²SCAN+rVV10."}, {"quantity": "reverse barrier", "definition": "The energy of the saddle less that of the path's end.", "eV": {"r²SCAN+rVV10": 0.12, "HSE06-D3(BJ)": 0.12, "rev-vdW-DF2": 0.1, "RPBE": 0.09, "ωB97M-V": 0.17}, "agreement": "The slab's 4 methods with dispersion span 0.07 eV, or 58% of r²SCAN+rVV10's value.", "zero_point_term_to_add_eV": {"r²SCAN+rVV10": -0.11}}, {"quantity": "largest rise", "definition": "Each method's own largest rise from one state to a later one, between the reactants and the products, among the states that it calculated. In r²SCAN+rVV10 it's from the adsorbed complex to the products apart.", "eV": {"r²SCAN+rVV10": 0.77, "HSE06-D3(BJ)": 0.81, "rev-vdW-DF2": 0.73, "RPBE": 0.88, "ωB97M-V": 0.84}, "agreement": "The slab's 4 methods with dispersion span 0.11 eV, or 14% of r²SCAN+rVV10's value."}, {"quantity": "adsorption energy", "definition": "The energy of the adsorbed complex less that of the reactants apart. It's negative where the gas binds, before it reacts. Only places near the reacting sites were searched.", "eV": {"r²SCAN+rVV10": -1.38, "HSE06-D3(BJ)": -1.44, "rev-vdW-DF2": -1.24, "RPBE": 0.33, "ωB97M-V": -1.43}, "agreement": "The slab's 4 methods with dispersion agree on the sign, and span 0.20 eV, or 14% of r²SCAN+rVV10's value. RPBE, without dispersion, has the opposite sign to r²SCAN+rVV10."}, {"quantity": "reaction energy", "definition": "The energy of the products apart less that of the reactants apart. It's negative where the step releases energy. The surface after was relaxed from this path's end, and may not be in its lowest form.", "eV": {"r²SCAN+rVV10": -0.61, "HSE06-D3(BJ)": -0.75, "rev-vdW-DF2": -0.53, "RPBE": -0.01, "ωB97M-V": -0.67}, "agreement": "The slab's 4 methods with dispersion agree on the sign, and span 0.22 eV, or 36% of r²SCAN+rVV10's value."}, {"quantity": "reaction energy to the lowest product found", "definition": "The same equation's energy, to the lowest product of a separate search over sites and conformers, which a learned potential proposed and DFT relaxed. No path to that product was calculated. This case's series take this value. Its route or site, before it relaxed: at an OH bonded to one Si, with that group's own hydrogen, from a start that also touches an OH bonded to one Si. In it O98 is bonded to Si74 and V113; O105 is bonded to H109 and Si81; V113 is bonded to O114, O129, O140 and O98.", "eV": {"r²SCAN+rVV10": -0.66, "HSE06-D3(BJ)": -0.8, "rev-vdW-DF2": -0.58, "RPBE": -0.03, "ωB97M-V": -0.71}, "agreement": "The slab's 4 methods with dispersion agree on the sign, and span 0.22 eV, or 33% of r²SCAN+rVV10's value."}, {"quantity": "reaction energy before anything leaves", "definition": "The energy of the path's end less that of the reactants apart.", "eV": {"r²SCAN+rVV10": -0.75, "HSE06-D3(BJ)": -0.75, "rev-vdW-DF2": -0.61, "RPBE": 0.79, "ωB97M-V": -0.75}, "agreement": "The slab's 4 methods with dispersion agree on the sign, and span 0.14 eV, or 19% of r²SCAN+rVV10's value. RPBE, without dispersion, has the opposite sign to r²SCAN+rVV10."}, {"quantity": "desorption energy of what leaves", "definition": "The energy of the products apart less that of the path's end. It includes the surface's relaxation afterwards, and no barrier to it was searched for.", "eV": {"r²SCAN+rVV10": 0.14, "HSE06-D3(BJ)": 0.0, "rev-vdW-DF2": 0.08, "RPBE": -0.8, "ωB97M-V": 0.09}, "agreement": "The slab's 4 methods with dispersion span 0.14 eV, or 100% of r²SCAN+rVV10's value. RPBE, without dispersion, has the opposite sign to r²SCAN+rVV10."}], "rate_constants": {"about": "log₁₀ of rates in s⁻¹ over one saddle at one site, by harmonic transition-state theory. Each takes its method's energies, and r²SCAN+rVV10's quantum vibrations of the atoms that the zero-point terms cover, with those under 50 cm⁻¹ raised to that. The spread is that of the methods with dispersion. It isn't the whole error, since tunnelling, other paths, anharmonic motion and the other atoms' entropy are left out. None is given where a barrier is too low for the theory, or from a molecule that the method binds by under 3kT. They haven't been checked against measurements, and aren't rates of growth or etching.", "tables": [{"of": "From the adsorbed complex over the saddle. The molecule can desorb instead, so this doesn't rank gases by how readily they react.", "rates": [{"celsius": 100, "log10_per_second": {"r²SCAN+rVV10": 3.0, "HSE06-D3(BJ)": 2.2, "rev-vdW-DF2": 3.3, "RPBE": null, "ωB97M-V": 1.8}, "spread_in_decades": 1.5}, {"celsius": 200, "log10_per_second": {"r²SCAN+rVV10": 4.9, "HSE06-D3(BJ)": 4.3, "rev-vdW-DF2": 5.2, "RPBE": null, "ωB97M-V": 4.0}, "spread_in_decades": 1.2}, {"celsius": 300, "log10_per_second": {"r²SCAN+rVV10": 6.1, "HSE06-D3(BJ)": 5.7, "rev-vdW-DF2": 6.4, "RPBE": null, "ωB97M-V": 5.4}, "spread_in_decades": 1.0}, {"celsius": 400, "log10_per_second": {"r²SCAN+rVV10": 7.0, "HSE06-D3(BJ)": 6.6, "rev-vdW-DF2": 7.2, "RPBE": null, "ωB97M-V": 6.4}, "spread_in_decades": 0.8}]}]}, "states": {"about": "All of these are r²SCAN+rVV10's, unless a key names another method. An atom's number is its place in the cell, and a bonded neighbour is any atom within about 1.3 times the sum of the covalent radii, which at a saddle can be a mere contact. Energies count from the surface before the step, with any arriving gas far away. An imaginary wavenumber is from DFT's curvature along a direction that the optimiser's model gave, so its size is a lower limit. Stiff vibrations are the harmonic ones above 1300 cm⁻¹, of the atoms around the reacting bonds alone. A slab's gap and edges are those of the whole thin slab at its k-points, surface states and underside included, so they aren't the material's own. Where a molecule has no bound empty level, its LUMO is a state of its box. The dipole is the whole cell's, and is positive where its positive end is on top.", "in_order": [{"state": "the surface before the step", "is": "a minimum", "lengths_Å": {"O105–H109": 0.96}, "stiff_vibrations_per_cm": [3805], "bonded_neighbours_Å": {"O105": "H109 0.96, Si81 1.63", "H109": "O105 0.96"}, "bader_charges_e": {"O105": -1.45, "H109": 0.62}, "gap_eV": {"r²SCAN+rVV10": 6.72, "HSE06-D3(BJ)": 7.77}, "band_edges_from_the_vacuum_eV": {"r²SCAN+rVV10": {"highest_filled": -8.31, "lowest_empty": -1.59}, "HSE06-D3(BJ)": {"highest_filled": -9.17, "lowest_empty": -1.4}}, "dipole_e_Å": -0.08}, {"state": "the arriving gas", "is": "a molecule of VC₉H₂₁O₄", "lengths_Å": {"V113–O129": 1.77}, "stiff_vibrations_per_cm": [1303, 1349, 2994], "bonded_neighbours_Å": {"V113": "O114 1.59, O129 1.77, O118 1.77, O140 1.77", "O129": "C127 1.43, V113 1.77"}, "bader_charges_e": {"V113": 2.24, "O129": -1.09}, "homo_lumo_gap_eV": {"r²SCAN+rVV10": 4.06, "HSE06-D3(BJ)": 5.27}}, {"state": "the adsorbed complex", "is": "a minimum off the path, the lowest that was found with the gas whole, which may lie at another site", "energy_eV": -1.38, "lengths_Å": {"V113–O129": 1.79, "O129–H102": 1.74, "O118–H104": 1.76}, "stiff_vibrations_per_cm": [1309, 1361, 3006, 3802], "bonded_neighbours_Å": {"H102": "O98 0.98", "H104": "O100 0.98", "V113": "O114 1.58, O140 1.74, O118 1.78, O129 1.79", "O118": "C116 1.45, V113 1.78", "O129": "C127 1.44, V113 1.79"}, "bader_charges_e": {"H102": 0.64, "H104": 0.65, "V113": 2.23, "O118": -1.1, "O129": -1.13, "sum over the atoms from the gas": 0.06}, "gap_eV": {"r²SCAN+rVV10": 3.88, "HSE06-D3(BJ)": 5.08}, "dipole_e_Å": 0.24}, {"state": "the path's start", "is": "a minimum", "energy_eV": -1.11, "lengths_Å": {"H109–O129": 1.68, "V113–O105": 3.46, "O105–H109": 0.98, "V113–O129": 1.78}}, {"state": "the saddle", "is": "a saddle", "energy_eV": -0.63, "lengths_Å": {"H109–O129": 1.1, "V113–O105": 2.28, "O105–H109": 1.33, "V113–O129": 1.94}, "angles_deg": {"O105–H109–O129": 140, "V113–O129–H109": 86, "H109–O105–V113": 68, "O129–V113–O105": 65}, "imaginary_wavenumber_per_cm": 395, "stiff_vibrations_per_cm": [1312, 1367, 2020, 3041], "bonded_neighbours_Å": {"O105": "Si81 1.60, V113 2.28", "H109": "O129 1.10", "V113": "O114 1.58, O118 1.74, O140 1.78, O129 1.94, O105 2.28", "O129": "H109 1.10, C127 1.46, V113 1.94"}, "bader_charges_e": {"O105": -1.55, "H109": 0.65, "V113": 2.25, "O129": -1.18}, "gap_eV": {"r²SCAN+rVV10": 3.84, "HSE06-D3(BJ)": 5.03}, "dipole_e_Å": 0.53}, {"state": "the path's end", "is": "a minimum", "energy_eV": -0.75, "lengths_Å": {"H109–O129": 0.97, "V113–O105": 2.01, "O105–H109": 1.93, "V113–O129": 2.09}, "stiff_vibrations_per_cm": [1336, 1390, 3045, 3619], "bonded_neighbours_Å": {"O105": "Si81 1.60, V113 2.01", "H109": "O129 0.97", "V113": "O114 1.59, O118 1.73, O140 1.79, O105 2.01, O129 2.09", "O129": "H109 0.97, C127 1.47, V113 2.09"}, "bader_charges_e": {"O105": -1.53, "H109": 0.62, "V113": 2.27, "O129": -1.16}, "gap_eV": {"r²SCAN+rVV10": 3.81, "HSE06-D3(BJ)": 5.03}, "dipole_e_Å": 0.52}, {"state": "the surface after the step", "is": "a minimum", "lengths_Å": {"V113–O105": 1.79}, "bonded_neighbours_Å": {"O105": "Si81 1.62, V113 1.79", "V113": "O114 1.58, O118 1.76, O140 1.77, O105 1.79"}, "bader_charges_e": {"O105": -1.41, "V113": 2.25}, "gap_eV": {"r²SCAN+rVV10": 4.14, "HSE06-D3(BJ)": 5.35}, "band_edges_from_the_vacuum_eV": {"r²SCAN+rVV10": {"highest_filled": -7.53, "lowest_empty": -3.38}, "HSE06-D3(BJ)": {"highest_filled": -8.29, "lowest_empty": -2.94}}, "dipole_e_Å": 0.41}, {"state": "the leaving gas", "is": "a molecule of C₃H₈O", "lengths_Å": {"H109–O129": 0.96}, "stiff_vibrations_per_cm": [1338, 1392, 2952, 3814], "bonded_neighbours_Å": {"H109": "O129 0.96", "O129": "H109 0.96, C127 1.43"}, "bader_charges_e": {"H109": 0.55, "O129": -1.11}, "homo_lumo_gap_eV": {"r²SCAN+rVV10": 6.3, "HSE06-D3(BJ)": 6.89}}]}, "structures": {"about": "Positions in Å of the reacting groups and the atoms that hold them, with the vacuum along +z. The slab is periodic in its plane, so two bonded atoms may be printed a cell apart. The minima and saddles are r²SCAN+rVV10's.", "the path's start": "Si81 5.08 12.24 12.73; O105 4.88 11.31 14.05; H109 5.09 11.64 14.95; V113 3.67 13.06 16.77; O114 3.57 13.61 18.25; C115 3.29 16.67 16.32; C116 4.23 15.70 15.64; C117 5.59 15.63 16.29; O118 3.62 14.39 15.59; H119 2.32 16.70 15.82; H120 3.14 16.38 17.36; H121 3.71 17.67 16.30; H122 4.34 15.98 14.58; H123 6.22 14.89 15.79; H124 6.08 16.60 16.22; H125 5.49 15.36 17.35; C126 6.59 12.46 18.51; C127 6.36 11.67 17.23; C128 7.53 11.74 16.27; O129 5.19 12.15 16.54; H130 7.45 12.04 19.04; H131 6.81 13.50 18.28; H132 5.72 12.42 19.16; H133 6.15 10.62 17.48; H134 7.73 12.78 15.99; H135 7.33 11.17 15.36; H136 8.42 11.33 16.74; C137 0.87 10.22 17.12; C138 1.12 11.71 17.22; C139 -0.04 12.55 16.71; O140 2.30 12.03 16.44; H141 0.02 9.95 17.75; H142 1.74 9.66 17.45; H143 0.63 9.95 16.09; H144 1.35 11.99 18.26; H145 -0.93 12.34 17.30; H146 0.19 13.62 16.80; H147 -0.23 12.31 15.67", "the saddle": "Si81 5.05 12.19 12.75; O105 4.89 11.31 14.08; H109 5.90 11.07 14.90; V113 4.55 12.23 16.14; O114 4.68 12.59 17.67; C115 3.56 15.61 16.53; C116 4.69 15.15 15.62; C117 6.06 15.37 16.21; O118 4.52 13.75 15.30; H119 2.59 15.42 16.06; H120 3.62 15.10 17.49; H121 3.65 16.68 16.70; H122 4.61 15.65 14.65; H123 6.83 15.03 15.51; H124 6.22 16.44 16.38; H125 6.16 14.84 17.16; C126 7.65 11.52 17.84; C127 7.56 11.14 16.38; C128 8.38 12.02 15.47; O129 6.17 11.18 15.97; H130 8.68 11.40 18.18; H131 7.37 12.57 17.98; H132 7.01 10.90 18.45; H133 7.86 10.09 16.25; H134 8.12 13.07 15.60; H135 8.23 11.75 14.42; H136 9.45 11.90 15.69; C137 1.44 9.80 16.96; C138 2.03 11.19 17.13; C139 0.97 12.28 17.06; O140 2.98 11.40 16.07; H141 0.75 9.59 17.78; H142 2.23 9.05 16.97; H143 0.90 9.72 16.02; H144 2.57 11.26 18.07; H145 0.27 12.17 17.89; H146 1.43 13.27 17.13; H147 0.42 12.22 16.12", "the path's end": "Si81 5.04 12.17 12.74; O105 4.88 11.28 14.06; H109 6.62 10.96 14.83; V113 4.68 12.08 15.89; O114 4.92 12.20 17.46; C115 3.62 15.42 16.67; C116 4.73 15.06 15.71; C117 6.12 15.25 16.28; O118 4.57 13.70 15.28; H119 2.65 15.27 16.20; H120 3.69 14.81 17.57; H121 3.71 16.47 16.95; H122 4.63 15.64 14.78; H123 6.88 14.97 15.55; H124 6.27 16.30 16.53; H125 6.24 14.65 17.19; C126 7.83 11.61 17.81; C127 7.93 11.24 16.35; C128 8.81 12.17 15.54; O129 6.58 11.24 15.76; H130 8.82 11.54 18.25; H131 7.48 12.64 17.93; H132 7.15 10.95 18.35; H133 8.28 10.21 16.25; H134 8.47 13.20 15.63; H135 8.80 11.89 14.49; H136 9.84 12.11 15.89; C137 1.64 9.72 16.95; C138 2.18 11.13 17.06; C139 1.08 12.18 17.07; O140 3.03 11.37 15.92; H141 1.02 9.49 17.82; H142 2.46 9.00 16.90; H143 1.02 9.61 16.06; H144 2.80 11.24 17.95; H145 0.45 12.05 17.95; H146 1.51 13.19 17.10; H147 0.45 12.09 16.18"}, "run_times": ["search for the step's paths with the learned potential PET-MAD and D3(BJ) (147 atoms): 5,527 s on 16 vCPUs (AMD EPYC).", "first guesses at the step's saddles with the learned potential PET-MAD and D3(BJ) (147 atoms): 658 s on 16 vCPUs (AMD EPYC).", "searches for saddles and their ends with a learned potential, and not DFT, 3 runs (147 atoms): 57 to 261 s each on one shared H100.", "turning groups about their bonds, with no energies: 4 s on 4 vCPUs (AMD EPYC).", "relaxations with a learned potential, and not DFT, 2 runs (135 to 147 atoms): 53 to 56 s each on one shared H100.", "checks of the proposed structures with the learned potential PET-MAD and D3(BJ), 2 runs (147 atoms): 86 to 356 s each on 8 vCPUs (AMD EPYC).", "r²SCAN+rVV10 relaxation in our DFT code, with the learned potential PET-MAD choosing the steps, 11 runs (112 to 147 atoms): 32 to 325 s each on 16 vCPUs (AMD EPYC, Intel Xeon).", "r²SCAN+rVV10 single point in our DFT code, with a search for lower electronic states, 14 runs (112 to 147 atoms): 43 to 443 s each on 16 vCPUs (AMD EPYC, AMD EPYC 9R45, Intel Xeon).", "r²SCAN+rVV10 relaxation of a molecule in our DFT code, with the learned potential PET-MAD choosing the steps (35 atoms): 56 s on 16 vCPUs (Intel Xeon).", "r²SCAN+rVV10 single point of a molecule in our DFT code, with a search for lower electronic states (35 atoms): 51 s on 16 vCPUs (AMD EPYC).", "r²SCAN+rVV10 search for saddles and their ends in our DFT code, with the learned potential PET-MAD choosing the steps (147 atoms): 2,755 s on 16 vCPUs (Intel Xeon).", "search for the lowest product with the learned potential PET-MAD and D3(BJ) (147 atoms): 551 s on 16 vCPUs (Intel Xeon).", "r²SCAN+rVV10 relaxation of a molecule in our DFT code, with the learned potential PET-MAD choosing the steps, 2 runs (12 atoms): 38 to 51 s each on 8 vCPUs (AMD EPYC, Intel Xeon).", "r²SCAN+rVV10 single point of a molecule in our DFT code, with a search for lower electronic states, 2 runs (12 atoms): 32 to 38 s each on 8 vCPUs (AMD EPYC).", "rev-vdW-DF2 single point in our DFT code, with a search for lower electronic states, 2 runs (112 to 135 atoms): 30 to 49 s each on 16 vCPUs (AMD EPYC).", "RPBE single point in our DFT code, with a search for lower electronic states, 2 runs (112 to 135 atoms): 18 to 74 s each on 16 vCPUs (AMD EPYC, Intel Xeon).", "HSE06-D3(BJ) single point in our DFT code, with a search for lower electronic states (135 atoms): 238 s on 16 vCPUs (AMD EPYC).", "ωB97M-V single point in our DFT code, with a search for lower electronic states (135 atoms): 4,234 s on 16 vCPUs (Intel Xeon).", "rev-vdW-DF2 single point of a molecule in our DFT code, with a search for lower electronic states (35 atoms): 38 s on 16 vCPUs (AMD EPYC).", "RPBE single point of a molecule in our DFT code, with a search for lower electronic states (35 atoms): 22 s on 16 vCPUs (AMD EPYC).", "HSE06-D3(BJ) single point of a molecule in our DFT code, with a search for lower electronic states (35 atoms): 92 s on 16 vCPUs (AMD EPYC).", "ωB97M-V single point of a molecule in our DFT code, with a search for lower electronic states (35 atoms): 306 s on 16 vCPUs (AMD EPYC).", "rev-vdW-DF2 single point of a molecule in our DFT code, with a search for lower electronic states (12 atoms): 15 s on 8 vCPUs (AMD EPYC).", "RPBE single point of a molecule in our DFT code, with a search for lower electronic states (12 atoms): 9 s on 8 vCPUs (AMD EPYC).", "HSE06-D3(BJ) single point of a molecule in our DFT code, with a search for lower electronic states (12 atoms): 49 s on 8 vCPUs (AMD EPYC).", "ωB97M-V single point of a molecule in our DFT code, with a search for lower electronic states (12 atoms): 76 s on 8 vCPUs (AMD EPYC).", "HSE06-D3(BJ) single point in our DFT code, with a search for lower electronic states (112 atoms): 16 s on one H200.", "ωB97M-V single point in our DFT code, with a search for lower electronic states (112 atoms): 26 s on one H200.", "rev-vdW-DF2 single points on 4 structures in our DFT code, with a search for lower electronic states (147 atoms): 518 s on 16 vCPUs (Intel Xeon).", "RPBE single points on 4 structures in our DFT code, with a search for lower electronic states (147 atoms): 191 s on 16 vCPUs (Intel Xeon).", "HSE06-D3(BJ) single points on 4 structures in our DFT code, with a search for lower electronic states (147 atoms): 53 s on one H100.", "ωB97M-V single points on 4 structures in our DFT code, with a search for lower electronic states (147 atoms): 140 s on one H100.", "r²SCAN+rVV10 force constants by finite differences in our DFT code, 6 runs (35 to 147 atoms): 131 to 1,270 s each on 16 vCPUs (AMD EPYC, Intel Xeon).", "r²SCAN+rVV10 force constants by finite differences in our DFT code (12 atoms): 59 s on 8 vCPUs (AMD EPYC)."]}